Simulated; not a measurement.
{"formula": "Zr3C2N", "space_group": "P-3m1", "property": "surface energy and work function", "of": {"face": "(0 0 0 1)", "termination": "half a plane of N, with Zr at 1.38 Å beneath it as cut"}, "method": {"name": "r²SCAN on a slab", "program": "dft", "known_error": "In our r²SCAN tests, work functions were 0.2 eV too low on average and up to 0.7 (37 faces of 16 crystals), and five elements' mean surface energies within 21% of measurement; compounds' are untested."}, "notes": ["The surface stress is rough: in our test on one face of a metal, it went from 0.8 to 1.9 N/m with the mesh and the thickness.", "The cut leaves half of one plane on each side, and a face that ends in a whole plane can have very different values.", "The cut breaks 31.7 Zr–N (2.35 Å) and 31.7 Zr–Zr (3.35 Å) bonds per nm², for the two new faces together.", "The slab is bare and stoichiometric. A learned potential (PET-OMat) chose its cut and starting positions, from which r²SCAN relaxed it. A reconstruction may have been missed, and no other thickness was tried."], "structure": {"cell": {"a": 3.304, "c": 8.099}, "sites": [["Zr", "1a", 0, 0, 0], ["Zr", "2d", "1/3", "2/3", 0.3298], ["C", "2d", "1/3", "2/3", 0.8277], ["N", "1b", 0, 0, 0.5]], "relaxed_in": "r²SCAN", "starting_structure": "a calculated one from the Open Quantum Materials Database", "slab": {"atoms": 24, "thickness_A": 16.2, "surface_cell": {"a": 3.3, "b": 5.72, "gamma": 90.0}}}, "values": {"surface_energy_J_per_m2": 2.85, "work_function_eV": 4.78, "tensile_surface_stress_averaged_over_directions_N_per_m": -2.3, "outer_atoms_move_out_from_slab_middle_A": {"N": -0.36}}, "ground_state": {"method": "r²SCAN", "program": "dft", "energy_above_hull_meV_per_atom": 2, "magnetic_order": "none"}, "run_times": {"this_property": ["The learned potential PET-OMat, first guess at the structure, which DFT may not use (6 atoms): 7 s on 4 vCPUs (AMD EPYC).", "The learned potential PET-OMat, screening and relaxations of candidate slabs, 3 runs (at most 112 atoms): from 21 s (1 face) to 2.3 min (14 faces) on 16 vCPUs, summing to 3.5 min.", "r²SCAN relaxation in a fixed cell, 4 runs (cell with vacuum): from 27 s (24 atoms, 77 k-points, 6 steps) to 1.9 min (60 atoms, 30 k-points, 5 steps) on 16 vCPUs, summing to 5.2 min.", "r²SCAN single point, 6 runs: from 14 s (24 atoms, 170 k-points, cell with vacuum) to 3.0 min (60 atoms, 63 k-points, cell with vacuum) on 16 vCPUs, summing to 7.5 min.", "r²SCAN single point (6 atoms, 2,856 k-points): 89 s on 4 vCPUs (Intel Xeon).", "Together these used 4.4 vCPU-hours.", "These runs were for 4 cuts of its faces together."]}}